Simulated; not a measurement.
{"formula": "Na2ZnCl2F2", "space_group": "C2/m", "property": "band gap", "method": {"name": "HSE06, without phonons or spin–orbit coupling, but for the values that name the coupling", "program": "dft"}, "notes": ["Coordinates of k are in the reciprocal axes of the conventional cell."], "structure": {"cell": {"a": 11.881, "b": 3.638, "c": 6.473, "beta": 121.23}, "sites": [["Na", "4i", 0.2068, 0, 0.6701], ["Zn", "2a", 0, 0, 0], ["Cl", "4i", 0.4244, 0, 0.1721], ["F", "4i", 0.1716, 0, 0.2926]], "relaxed_in": "r²SCAN", "starting_structure": "a calculated one from the Alexandria database"}, "values": {"band_gap_eV": 5.94, "gap_type": "indirect", "valence_top_at": "zone-boundary point k = (1, 0, 0)", "conduction_bottom_at": "Γ", "least_direct_gap_eV": 6.05, "least_direct_gap_at": "Γ", "band_gap_with_spin_orbit_eV": 5.94}, "ground_state": {"method": "r²SCAN", "program": "dft", "energy_above_hull_meV_per_atom": 25, "band_gap_eV": 5.1, "magnetic_order": "none"}, "notes_on_the_results": {"notes": ["Spin–orbit coupling doesn't change the gap in r²SCAN on this structure, and so is taken not to change HSE06's."], "on_the_method": {"known_error": "In our tests on ten ionic halides to which it gave 4 to 6 eV, HSE06 was 1.1 to 2.6 eV narrower than the measured band gap."}}, "run_times": {"this_property": ["HSE06 single point with band energies (7 atoms, 45 k-points, bands at 7 k-points): 10 s on 16 vCPUs (Intel Xeon).", "r²SCAN+SOC single point with band energies (7 atoms, 80 k-points, with a search for the band edges over many further k-points): 5 s on 16 vCPUs (AMD EPYC).", "Together these used 4.0 vCPU-minutes.", "Of these, the runs added for a study of the band edges with spin–orbit coupling (methods run: r²SCAN+SOC) used 80 vCPU-seconds.", "A calculation may also rest on runs that weren't added for it."]}}